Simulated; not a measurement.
{"material": "Cd(0001) on MgB₂(10−11) (aluminium diboride structure)", "family": "metal films on borides", "design": {"metal": "Cd(0001)", "substrate": "MgB2(10-11)"}, "interface": "Cd(0001) on MgB₂(10−11) (aluminium diboride structure)", "metal_structure": "hcp", "model": "A clean film on a clean face, at 0 K. It is strained to a common cell with at least six of its atoms to a layer, and never to a smaller one or a multiple of that, even where the two lattices match, so it usually meets the face at many different sites. The work of adhesion is the work to part them, or twice the metal's surface energy if that is less. The contact angle follows from it by the Young–Dupré equation.", "method": "r²SCAN+rVV10 with PAW at 450 eV, in the DFT code. The learned potential PET-MAD searched for the face's reconstruction and the film's placing, and DFT relaxed the lowest that it found, with the ceramic's lower half held and the film's outer layers rigid. There is no dipole correction. Each material's crystal and surface energy, and an insulator's band edges, were calculated once beforehand, and aren't among this design's timed runs.", "check_against_measurements": {"summary": "The work of adhesion was compared with published wetting, mostly read at second hand (Samsonov 1973, Passerone 2006 and 2007, and others). Nearly all is of liquid drops, whose works were divided by 0.78, the median ratio of the liquids' measured tensions to the calculated surface energies. On 18 pairs, changes were 1.21 J/m² off, against 1.36 for predicting none. All 18 were calculated to wet fully, though 13 were measured at over 90°, perhaps on oxidised faces. Each value is then twice the metal's surface energy, whatever the substrate. With one disputed pair, Cu on TiB₂, the method is no better than predicting no change. The height is unchecked. Those pairs are all on TiB₂, ZrB₂ and HfB₂, so the other borides are unchecked, as are films of Sb, Bi and compounds.", "properties": {"work of adhesion": {"bar": "missed, with an error in a change of 1.21 J/m² where at most 0.45 was allowed, and 55% of signs right where 80% were needed", "least_change_taken_as_resolved": "1.3 J/m²"}}}, "work_of_adhesion_J_per_m2": 0.92, "work_to_part_J_per_m2": 1.18, "work_to_part_before_sides_relax_J_per_m2": 1.45, "work_to_part_by_PET_MAD_J_per_m2": 0.99, "given_back_as_sides_relax_J_per_m2": {"film": 0.14, "ceramic": 0.14}, "contact_angle_degrees": 0, "metal_surface_energy_J_per_m2": 0.46, "ceramic_surface_energy_mean_of_both_faces_J_per_m2": 2.13, "first_layer_above_highest_ceramic_atom_angstrom": 2.52, "first_layer_to_nearest_ceramic_atom": {"Cd–B": {"least_angstrom": 2.47, "mean_angstrom": 2.95, "film_atoms": 9, "film_atoms_near_the_least": 6, "near_means_within_angstrom": 0.35}, "Cd–Mg": {"least_angstrom": 2.93, "mean_angstrom": 3.15, "film_atoms": 9, "film_atoms_near_the_least": 9, "near_means_within_angstrom": 0.35}}, "in_the_top_angstrom_of_a_cell_of_the_bare_face": "2 B and 1 Mg", "area_angstrom2": 67.4, "film_principal_strains": [-0.0058, -0.0127], "angle_as_laid_between_film_shortest_in_plane_bond_and_face_shortest_repeat_degrees": 29.8, "k_mesh": [3, 3, 1], "crystals": ["MgB₂ is indexed in P6/mmm, with a = 3.067 Å, c = 3.504 Å, as DFT relaxed it. It started from the Crystallography Open Database's entry 1000026, which PET-MAD relaxed first."], "structure_relaxed_by_PET_MAD": {"cell_angstrom": [[-8.303, 2.896, 0.0], [-6.677, -5.793, 0.0], [0.0, 0.0, 29.014]], "elements": ["B", "B", "B", "B", "B", "Mg", "Mg", "Mg", "Mg", "Mg", "B", "B", "B", "B", "B", "B", "B", "B", "B", "B", "Mg", "Mg", "Mg", "Mg", "Mg", "B", "B", "B", "B", "B", "B", "B", "B", "B", "B", "Mg", "Mg", "Mg", "Mg", "Mg", "B", "B", "B", "B", "B", "B", "B", "B", "B", "B", "Mg", "Mg", "Mg", "Mg", "Mg", "B", "B", "B", "B", "B", "Cd", "Cd", "Cd", "Cd", "Cd", "Cd", "Cd", "Cd", "Cd", "Cd", "Cd", "Cd", "Cd", "Cd", "Cd", "Cd", "Cd", "Cd", "Cd", "Cd", "Cd", "Cd", "Cd", "Cd", "Cd", "Cd", "Cd", "Cd", "Cd", "Cd", "Cd", "Cd", "Cd", "Cd", "Cd", "Cd"], "positions_angstrom": [[-8.395, -0.322, 5.5], [-4.749, -3.219, 5.5], [-9.406, -3.219, 5.5], [-7.385, 2.574, 5.5], [-3.739, -0.322, 5.5], [-6.136, -1.11, 5.688], [-10.792, -1.11, 5.688], [-7.146, -4.006, 5.688], [-5.125, 1.786, 5.688], [-1.479, -1.11, 5.688], [-8.489, -1.913, 5.85], [-13.145, -1.913, 5.85], [-2.822, 0.983, 5.85], [-7.478, 0.983, 5.85], [-3.832, -1.913, 5.85], [-7.519, -2.251, 7.472], [-12.176, -2.251, 7.472], [-1.852, 0.645, 7.472], [-6.509, 0.645, 7.472], [-2.863, -2.251, 7.472], [-8.894, -0.146, 7.854], [-5.248, -3.043, 7.854], [-9.905, -3.043, 7.854], [-7.884, 2.75, 7.854], [-4.238, -0.146, 7.854], [-6.59, -0.95, 8.158], [-11.247, -0.95, 8.158], [-7.6, -3.846, 8.158], [-5.58, 1.946, 8.158], [-1.933, -0.95, 8.158], [-5.575, -1.306, 9.6], [-10.235, -1.308, 9.61], [-6.585, -4.198, 9.611], [-4.565, 1.592, 9.599], [-9.22, 1.59, 9.588], [-7.904, -2.117, 9.908], [-12.56, -2.115, 9.908], [-2.235, 0.784, 9.904], [-6.894, 0.78, 9.904], [-3.248, -2.12, 9.906], [-9.247, -0.03, 10.284], [-5.603, -2.916, 10.303], [-10.266, -2.925, 10.303], [-8.235, 2.873, 10.286], [-4.585, -0.028, 10.273], [-8.237, -0.386, 11.739], [-4.579, -3.28, 11.772], [-9.237, -3.28, 11.771], [-13.9, -3.274, 11.746], [-3.584, -0.378, 11.719], [-5.933, -1.163, 12.056], [-10.581, -1.185, 12.104], [-6.934, -4.076, 12.098], [-4.936, 1.7, 12.054], [-1.253, -1.187, 11.989], [-8.31, -1.972, 12.306], [-12.974, -1.983, 12.306], [-2.667, 0.912, 12.302], [-7.322, 0.924, 12.297], [-3.668, -1.957, 12.308], [-22.485, -4.713, 14.644], [-20.369, -2.65, 14.897], [-24.701, -6.549, 14.537], [-19.687, -5.592, 14.56], [-17.561, -3.628, 14.551], [-21.916, -7.586, 15.306], [-25.21, -3.665, 15.372], [-23.099, -1.75, 14.678], [-27.435, -5.513, 14.654], [-23.24, -6.1, 17.598], [-20.992, -4.206, 17.621], [-18.758, -2.275, 17.662], [-20.429, -7.072, 18.011], [-18.224, -5.152, 17.756], [-16.008, -3.237, 17.954], [-25.993, -5.208, 17.941], [-23.695, -3.211, 17.979], [-21.549, -1.243, 17.432], [-22.655, -4.503, 20.728], [-20.429, -2.572, 20.728], [-24.881, -6.434, 20.728], [-19.887, -5.468, 20.728], [-17.662, -3.537, 20.728], [-22.113, -7.399, 20.728], [-25.423, -3.537, 20.728], [-23.197, -1.606, 20.728], [-27.648, -5.468, 20.728], [-23.216, -6.112, 23.514], [-20.99, -4.181, 23.514], [-18.765, -2.25, 23.514], [-20.449, -7.077, 23.514], [-18.223, -5.146, 23.514], [-15.997, -3.216, 23.514], [-25.984, -5.146, 23.514], [-23.758, -3.216, 23.514], [-21.532, -1.285, 23.514]]}, "structure_relaxed_by_DFT": {"cell_angstrom": [[-8.303, 2.896, 0.0], [-6.677, -5.793, 0.0], [0.0, 0.0, 29.014]], "elements": ["B", "B", "B", "B", "B", "Mg", "Mg", "Mg", "Mg", "Mg", "B", "B", "B", "B", "B", "B", "B", "B", "B", "B", "Mg", "Mg", "Mg", "Mg", "Mg", "B", "B", "B", "B", "B", "B", "B", "B", "B", "B", "Mg", "Mg", "Mg", "Mg", "Mg", "B", "B", "B", "B", "B", "B", "B", "B", "B", "B", "Mg", "Mg", "Mg", "Mg", "Mg", "B", "B", "B", "B", "B", "Cd", "Cd", "Cd", "Cd", "Cd", "Cd", "Cd", "Cd", "Cd", "Cd", "Cd", "Cd", "Cd", "Cd", "Cd", "Cd", "Cd", "Cd", "Cd", "Cd", "Cd", "Cd", "Cd", "Cd", "Cd", "Cd", "Cd", "Cd", "Cd", "Cd", "Cd", "Cd", "Cd", "Cd", "Cd", "Cd"], "positions_angstrom": [[-8.395, -0.322, 5.5], [-4.749, -3.219, 5.5], [-9.406, -3.219, 5.5], [-7.385, 2.574, 5.5], [-3.739, -0.322, 5.5], [-6.136, -1.11, 5.688], [-10.792, -1.11, 5.688], [-7.146, -4.006, 5.688], [-5.125, 1.786, 5.688], [-1.479, -1.11, 5.688], [-8.489, -1.913, 5.85], [-13.145, -1.913, 5.85], [-2.822, 0.983, 5.85], [-7.478, 0.983, 5.85], [-3.832, -1.913, 5.85], [-7.519, -2.251, 7.472], [-12.176, -2.251, 7.472], [-1.852, 0.645, 7.472], [-6.509, 0.645, 7.472], [-2.863, -2.251, 7.472], [-8.894, -0.146, 7.854], [-5.248, -3.043, 7.854], [-9.905, -3.043, 7.854], [-7.884, 2.75, 7.854], [-4.238, -0.146, 7.854], [-6.59, -0.95, 8.158], [-11.247, -0.95, 8.158], [-7.6, -3.846, 8.158], [-5.58, 1.946, 8.158], [-1.933, -0.95, 8.158], [-5.57, -1.308, 9.618], [-10.231, -1.311, 9.625], [-6.581, -4.201, 9.626], [-4.562, 1.589, 9.617], [-9.223, 1.591, 9.604], [-7.91, -2.117, 9.921], [-12.565, -2.115, 9.921], [-2.242, 0.784, 9.916], [-6.901, 0.781, 9.91], [-3.253, -2.119, 9.917], [-9.266, -0.02, 10.289], [-5.619, -2.91, 10.308], [-10.282, -2.92, 10.308], [-8.257, 2.879, 10.29], [-4.607, -0.021, 10.283], [-8.247, -0.381, 11.761], [-4.592, -3.278, 11.814], [-9.25, -3.273, 11.81], [-13.913, -3.27, 11.77], [-3.595, -0.375, 11.768], [-5.953, -1.158, 12.095], [-10.598, -1.186, 12.142], [-6.952, -4.067, 12.138], [-4.954, 1.705, 12.09], [-1.265, -1.185, 12.02], [-8.317, -1.967, 12.314], [-12.984, -1.984, 12.317], [-2.676, 0.919, 12.309], [-7.331, 0.926, 12.287], [-3.678, -1.96, 12.312], [-22.532, -4.704, 14.661], [-20.361, -2.669, 14.98], [-24.739, -6.571, 14.602], [-19.734, -5.574, 14.6], [-17.561, -3.64, 14.598], [-21.917, -7.575, 15.315], [-25.218, -3.65, 15.368], [-23.084, -1.737, 14.705], [-27.456, -5.5, 14.67], [-23.228, -6.104, 17.616], [-20.978, -4.194, 17.77], [-18.75, -2.273, 17.713], [-20.422, -7.066, 18.005], [-18.21, -5.153, 17.808], [-15.995, -3.23, 17.958], [-25.978, -5.192, 17.958], [-23.696, -3.204, 17.939], [-21.533, -1.238, 17.486], [-22.646, -4.508, 20.703], [-20.42, -2.578, 20.703], [-24.872, -6.439, 20.703], [-19.879, -5.474, 20.703], [-17.653, -3.543, 20.703], [-22.104, -7.405, 20.703], [-25.414, -3.543, 20.703], [-23.188, -1.612, 20.703], [-27.64, -5.474, 20.703], [-23.208, -6.118, 23.488], [-20.982, -4.187, 23.488], [-18.756, -2.256, 23.488], [-20.44, -7.083, 23.488], [-18.214, -5.152, 23.488], [-15.988, -3.221, 23.488], [-25.975, -5.152, 23.488], [-23.749, -3.221, 23.488], [-21.524, -1.29, 23.488]]}, "work_of_adhesion_is_capped": "The calculated work to part is larger than the metal's own work of cohesion, so the work of adhesion is the latter. The work to part is the interface's, and a margin of under about 0.1 J/m² doesn't settle which would break first.", "run_times": ["search of a film's placings with PET-MAD (96 atoms): 88 s on 16 vCPUs (AMD EPYC).", "r²SCAN+rVV10 relaxation of a slab, 5 runs (36 to 96 atoms): 31 to 174 s each on 16 vCPUs (AMD EPYC, Intel Xeon)."]}